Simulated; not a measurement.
{"material": "amorphous Hf₇₉Zr₁₅Ba₆ oxide", "family": "optical oxide films and glasses", "design": {"base": "Hf", "second": "Ba", "second_percent": 6, "third": "Zr", "third_percent": 15, "fourth": null, "fourth_percent": 0}, "nominal_atomic_percent": {"Ba": 2.04, "Hf": 26.87, "O": 65.99, "Zr": 5.1}, "method": "One cell of this glass, which learned potentials quenched from the melt and DFT then relaxed. One cell's values scatter about the glass's. Springs kept the hot anions from pairing. So fast a quench leaves more disorder than a real glass has, and the composition may really crystallise or unmix. VASP then calculated the cells in r²SCAN+rVV10 at one k-point, without spin. A cell counts as relaxed if no force is over 0.15 eV/Å. A learned potential proposes how the ions follow a strain or a field, and directions in which it slides are pinned. That can leave one cell's modulus a fifth too high. The moduli are Voigt's averages, an upper bound. Neighbours are counted within 1.32 times the cation's usual distance to its three nearest anions, and their means are over the cations. The mean bond length averages each kind of bond's median. The formation energy is from the elements' crystals and molecules, whose runs had their own cutoff and k-meshes, with no correction. The electrons' responses are plain r²SCAN's. The spectrum is of independent electrons on a finer mesh, with the empty bands raised by HSE06's shift. Tauc's line is fitted where α is 30,000 to 200,000 per cm, and no gap is given where it ends well below the cells' lowest transitions. The index is at 633 nm, from ε∞ in a finite field, with that spectrum's dispersion.", "check_against_measurements": {"summary": "Against measurements on dense films and bulk glasses of oxides and oxynitrides, this method's mean error, and its root-mean-square error in a change, were: density 1% low and 5% (45 cases); Young's modulus 18% low and 21% (29 cases); index 1% high and 3% (34 cases); dielectric constant κ 3% low and 37% (76 cases); Tauc gap 13% low and 23% (31 cases, and 1 with no value). Over amorphous materials of all sorts, they were 1% high and 2% for 50 bond lengths, and 1% high and 13% for 53 coordination numbers. No formation energy or thermal conductivity was compared.", "properties": {"density": {"bar": "met", "least_change_taken_as_resolved": "12%"}, "Young's modulus": {"bar": "missed, with an error in a change of 21% (23% among films), against a bar of 11% and 64% for predicting no change", "least_change_taken_as_resolved": "26%"}, "refractive index": {"bar": "missed, with an error in a change of 4.1% among films, against a bar of 3.5% and 19% for predicting no change", "least_change_taken_as_resolved": "7%"}, "dielectric constant κ": {"bar": "missed, with an error in a change of 37% (45% among films), against a bar of 15% and 90% for predicting no change", "least_change_taken_as_resolved": "57%"}, "Tauc gap": {"bar": "missed, with an error in a change of 23%, against a bar of 9% and 39% for predicting no change", "least_change_taken_as_resolved": "26%"}, "mean bond length": {"bar": "missed, with an error in a change of 2.7% among films, against a bar of 2% and 22% for predicting no change", "least_change_taken_as_resolved": "4%"}, "mean coordination number": {"bar": "missed, with an error in a change of 13% (15% among films), against a bar of 10% and 69% for predicting no change", "least_change_taken_as_resolved": "17%"}}}, "atoms_in_the_cell": {"Ba": 2, "Hf": 26, "O": 66, "Zr": 6}, "density_g_per_cm3": 8.257, "youngs_modulus_gpa": 139.622, "mean_coordination": 6.382, "mean_bond_length_angstrom": 2.167, "formation_energy_ev_per_atom": -3.7, "bulk_modulus_gpa": 136.815, "shear_modulus_gpa": 52.493, "failures": [], "structure_from_the_learned_potential": {"cubic_cell_side_angstrom": 10.963, "positions_angstrom": {"Ba": [[4.563, 2.14, 6.307], [3.021, 9.497, 5.896]], "Hf": [[4.086, 5.678, 4.944], [7.579, 1.712, 1.962], [8.308, 7.82, 10.059], [4.692, 0.283, 2.217], [1.737, 0.217, 2.481], [8.444, 2.049, 7.642], [5.211, 5.958, 0.637], [10.853, 8.616, 1.262], [10.419, 1.21, 4.735], [8.278, 5.559, 1.713], [10.858, 3.421, 1.98], [0.404, 5.293, 4.551], [9.763, 0.518, 10.793], [0.34, 5.818, 10.834], [6.206, 9.775, 7.924], [0.677, 1.699, 8.295], [1.92, 5.405, 7.471], [7.268, 0.125, 4.667], [3.391, 3.769, 2.537], [5.668, 6.586, 7.821], [2.665, 7.382, 2.457], [3.09, 7.574, 9.578], [9.293, 6.1, 7.348], [2.687, 3.536, 10.137], [7.425, 7.313, 5.111], [8.498, 4.249, 9.715]], "O": [[10.166, 5.484, 9.193], [7.544, 3.785, 2.73], [1.71, 3.514, 8.225], [1.006, 6.648, 1.645], [4.01, 5.437, 7.172], [9.662, 4.436, 0.493], [9.556, 6.919, 0.637], [4.954, 10.882, 9.115], [9.276, 7.654, 5.808], [8.677, 1.706, 3.84], [3.217, 10.853, 0.774], [1.605, 1.77, 10.192], [8.282, 5.427, 5.599], [4.343, 3.766, 4.295], [7.527, 6.793, 3.16], [9.566, 1.998, 1.288], [6.943, 9.088, 4.259], [6.97, 7.21, 0.77], [4.543, 8.24, 8.065], [9.643, 8.684, 2.851], [6.845, 8.926, 9.601], [2.317, 0.795, 7.695], [10.292, 1.531, 6.784], [2.222, 5.029, 5.488], [9.175, 10.565, 5.207], [9.599, 7.932, 8.473], [3.416, 7.456, 4.361], [7.422, 0.442, 8.327], [7.016, 2.951, 9.022], [0.824, 7.816, 10.338], [9.225, 9.406, 0.062], [1.676, 9.069, 2.274], [1.214, 3.999, 0.56], [0.538, 1.812, 3.047], [0.519, 9.266, 6.573], [1.888, 7.362, 7.877], [9.879, 4.956, 3.014], [4.273, 5.799, 2.616], [8.844, 4.04, 7.652], [7.041, 4.759, 0.258], [2.42, 9.463, 9.251], [0.236, 10.694, 1.065], [0.716, 10.618, 4.274], [1.569, 4.349, 3.111], [7.864, 10.76, 2.525], [6.899, 8.063, 6.996], [7.579, 6.078, 8.8], [3.652, 7.428, 0.639], [6.005, 1.245, 3.531], [10.318, 3.381, 4.919], [5.845, 6.175, 5.717], [4.161, 2.273, 9.57], [0.081, 5.574, 6.586], [10.861, 10.843, 9.115], [4.832, 6.24, 9.671], [0.695, 7.225, 4.281], [5.827, 10.759, 6.133], [7.782, 0.832, 0.033], [5.548, 9.483, 1.883], [3.092, 1.885, 2.247], [3.405, 10.721, 3.64], [9.701, 2.242, 9.411], [4.029, 4.243, 0.597], [7.377, 2.29, 5.92], [2.186, 5.577, 9.686], [5.707, 1.687, 0.984]], "Zr": [[0.421, 8.954, 8.487], [3.047, 0.315, 9.787], [8.332, 3.675, 4.613], [6.124, 1.421, 9.946], [10.534, 8.875, 4.775], [7.36, 8.83, 2.231]]}}, "structure_relaxed_by_dft": {"cubic_cell_side_angstrom": 10.944, "positions_angstrom": {"Ba": [[4.544, 2.133, 6.365], [3.035, 9.506, 5.898]], "Hf": [[4.096, 5.655, 4.95], [7.574, 1.72, 1.945], [8.27, 7.807, 10.038], [4.686, 0.289, 2.198], [1.737, 0.21, 2.463], [8.433, 2.042, 7.619], [5.162, 5.983, 0.669], [10.831, 8.59, 1.235], [10.419, 1.208, 4.716], [8.257, 5.561, 1.703], [10.835, 3.427, 1.998], [0.403, 5.288, 4.555], [9.758, 0.517, 10.77], [0.338, 5.794, 10.806], [6.184, 9.749, 7.897], [0.673, 1.711, 8.28], [1.911, 5.402, 7.467], [7.267, 0.15, 4.657], [3.388, 3.758, 2.538], [5.655, 6.577, 7.83], [2.573, 7.33, 2.546], [3.075, 7.565, 9.598], [9.261, 6.083, 7.335], [2.686, 3.531, 10.128], [7.404, 7.301, 5.102], [8.486, 4.226, 9.71]], "O": [[10.143, 5.452, 9.17], [7.527, 3.779, 2.712], [1.716, 3.508, 8.214], [0.934, 6.623, 1.636], [3.998, 5.426, 7.182], [9.658, 4.433, 0.511], [9.517, 6.909, 0.603], [4.927, 10.873, 9.059], [9.273, 7.625, 5.762], [8.682, 1.719, 3.816], [3.212, 10.819, 0.763], [1.596, 1.768, 10.175], [8.268, 5.412, 5.588], [4.33, 3.733, 4.301], [7.492, 6.779, 3.151], [9.566, 1.997, 1.278], [6.949, 9.083, 4.258], [6.945, 7.196, 0.764], [4.537, 8.237, 8.056], [9.633, 8.655, 2.836], [6.816, 8.941, 9.6], [2.304, 0.791, 7.669], [10.283, 1.55, 6.761], [2.219, 5.035, 5.483], [9.179, 10.55, 5.183], [9.577, 7.905, 8.454], [3.437, 7.449, 4.402], [7.409, 0.432, 8.296], [7.016, 2.934, 8.998], [0.819, 7.798, 10.317], [9.202, 9.395, 0.057], [1.67, 9.04, 2.262], [1.219, 3.981, 0.571], [0.545, 1.803, 3.028], [0.523, 9.226, 6.548], [1.879, 7.353, 7.889], [9.834, 4.958, 3.039], [4.235, 5.784, 2.659], [8.806, 4.035, 7.629], [7.041, 4.749, 0.252], [2.403, 9.446, 9.246], [0.246, 10.671, 1.05], [0.733, 10.594, 4.265], [1.562, 4.346, 3.112], [7.884, 10.752, 2.514], [6.91, 8.037, 6.999], [7.562, 6.073, 8.796], [3.581, 7.38, 0.685], [6.017, 1.24, 3.494], [10.336, 3.376, 4.89], [5.848, 6.149, 5.737], [4.156, 2.274, 9.547], [0.08, 5.577, 6.577], [10.845, 10.832, 9.089], [4.819, 6.26, 9.681], [0.77, 7.219, 4.218], [5.809, 10.739, 6.11], [7.778, 0.849, 0.021], [5.56, 9.483, 1.854], [3.082, 1.878, 2.219], [3.406, 10.712, 3.627], [9.696, 2.249, 9.386], [4.024, 4.25, 0.608], [7.386, 2.252, 5.888], [2.182, 5.564, 9.675], [5.696, 1.689, 0.968]], "Zr": [[0.415, 8.931, 8.466], [3.035, 0.312, 9.761], [8.338, 3.678, 4.582], [6.114, 1.404, 9.918], [10.526, 8.861, 4.751], [7.36, 8.827, 2.229]]}}, "run_times": ["melt and quench on the learned potential PET-MAD-S 1.6 (with VASP's single points, to correct its pressure), 6 runs (100 atoms): 5,580 to 8,478 s each on 4 vCPUs (AMD EPYC, Intel Xeon).", "r²SCAN+rVV10 relaxation in VASP, 6 runs (100 atoms): 361 to 702 s each on 16 vCPUs (AMD EPYC, Intel Xeon).", "r²SCAN response to a field in VASP, 4 runs (100 atoms): 1,710 to 2,847 s each on 16 vCPUs (AMD EPYC).", "r²SCAN+rVV10 force constants in VASP, 4 runs (100 atoms): 523 to 1,090 s each on 16 vCPUs (AMD EPYC).", "r²SCAN+rVV10 elastic constants in VASP, 4 runs (100 atoms): 987 to 1,165 s each on 16 vCPUs (AMD EPYC).", "HSE06 levels in VASP, 4 runs (100 atoms): 317 to 374 s each on 16 vCPUs (AMD EPYC).", "r²SCAN optical spectrum in VASP, 4 runs (100 atoms): 516 to 1,003 s each on 16 vCPUs (AMD EPYC, Intel Xeon).", "r²SCAN+rVV10 elastic constants in VASP, with no result, 2 runs: 1,233 to 1,470 s each on 16 vCPUs (AMD EPYC)."]}